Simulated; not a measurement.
{"formula": "Cd2(SO4)(OH)2", "space_group": "C2/c", "property": "point defect", "of": {"defect": "Cd vacancy"}, "method": {"name": "r²SCAN supercell at one k-point, searched from several starting structures in PBEsol, corrected for its size, and set against HSE06's band edges", "program": "VASP 6.6.1, with our DFT code for the band edges and the permittivity, and pydefect 0.10.1 for the correction", "known_error": "This sort of defect wasn't checked systematically, but donors' levels deeper than 0.1 eV were 0.4 eV from measured ones on average, and anion vacancies' 0.6 eV, and localised holes were up to 0.8 eV too deep; formation energies were 0.5 eV off for Schottky and Frenkel pairs, nearly all in halides, and a like calculation of neutral oxygen vacancies was 0.8 eV off."}, "notes": ["Charges from +2 to −2 were calculated, in a supercell of 88 atoms whose images lie 10.1 Å apart. There, at one mean-value k-point, away from Γ, VASP relaxed 46 defect structures with PBEsol, and then, with r²SCAN, the best at each charge that the defect held. A relaxation stops, often at its first step in the second functional, once it is predicted to gain under 4 meV more in the first or 8 meV in the second, and that gain is counted. One that runs out of steps may have up to 50 meV left. The size correction (after Kumagai and Oba) uses a static permittivity of 7.0 to 8.1 by axis.", "The remaining notes are on the crystal's structure and ground state.", "The gap in r²SCAN is typically 20 to 30% too narrow, by our tests."], "caution": "Some of these results are doubtful; see the notes after them.", "structure": {"cell": {"a": 11.602, "b": 7.753, "c": 6.485, "beta": 116.74}, "sites": [["Cd", "8f", 0.2487, 0.0974, 0.1866], ["H", "8f", 0.0904, 0.1398, 0.6931], ["S", "4e", 0, 0.3132, 0.25], ["O", "8f", 0.0417, 0.2056, 0.108], ["O", "8f", 0.1093, 0.4248, 0.4058], ["O", "8f", 0.1816, 0.1335, 0.7995]], "relaxed_in": "r²SCAN", "starting_structure": "a calculated one from the Materials Project"}, "values": {"host_band_gap_eV": 4.57, "stable_charges": null, "transition_levels": [{"charges": "+1/0", "above_valence_band_eV": null, "below_conduction_band_eV": null}, {"charges": "0/-1", "above_valence_band_eV": null, "below_conduction_band_eV": null}, {"charges": "-1/-2", "above_valence_band_eV": 2.58, "below_conduction_band_eV": 1.99, "kind": "hole localised at the defect"}], "formation_energy_with_fermi_level_at_valence_band_top_eV": {"+2": 2.86, "+1": 2.4, "0": null, "-1": 5.33, "-2": 7.91}, "formation_energy_with_fermi_level_in_mid_gap_eV": 3.05, "growth_for_these_energies": {"favours_the_defect": "most", "chemical_potentials_from_elements_at_0_K_eV": {"Cd": -1.76}, "in_equilibrium_with": ["O₂ gas at 1000 K and 1 bar", "solid CdSO₄·H₂O from the Materials Project"]}, "opposite_growth": {"chemical_potentials_from_elements_at_0_K_eV": {"Cd": -0.55}, "in_equilibrium_with": ["H₂ gas at 1000 K and 1 bar", "solid CdO from the Materials Project", "solid CdS from the Materials Project"], "adds_to_formation_energy_eV": 1.21}, "unpaired_electrons": {"+1": 1, "0": 0, "-1": 1, "-2": 0}, "capture_of_a_carrier": {"charge_before": -1, "captures": "electron", "zero_phonon_line_eV": 1.99, "relaxation_energy_eV": 1.37, "mean_phonon_energy_meV": 94, "huang_rhys_factor": null, "classical_barrier_to_nonradiative_capture_eV": 0.07, "emission_peak_if_radiative_eV": null, "emission_width_at_300_K_eV": null}}, "ground_state": {"method": "r²SCAN", "program": "our DFT code", "energy_above_hull_meV_per_atom": 0, "magnetic_order": "none"}, "notes_on_the_results": {"notes": ["Aligned by the mean electrostatic potential, HSE06's valence-band top lies 0.79 eV below r²SCAN's, and its conduction-band bottom 0.43 eV above r²SCAN's, whose gap is 3.35 eV with the supercell's settings. Unless it is said below, a deep level stays put while those edges move, so its depth changes by that edge's shift.", "The charges' crossing (+1/−2) lies 1.84 eV above the valence-band top. At the level (−1/−2) the hole is localised on a single O (one with 2 Cd and 1 H neighbours). Its energy is taken from the orbital that it empties, in the distorted cell with that orbital filled, since r²SCAN would spread it out, and moves with the valence-band top from r²SCAN to HSE06.", "At a charge of −2, its 6 nearest O (at first 2.20 to 2.41 Å away) move by up to 0.3 Å outwards, and its 2 nearest H (at first 2.62 Å away) move about 0.15 Å inwards. At a charge of +1, with one unpaired electron and 94% of the atoms' spin on two O, one O atom nearby moves 3.9 Å, into the empty site, and then has 1 O at 1.33 Å. At a charge of −1 the defect has the localised hole. 92% of its orbital is on one O. The O's bond to H, of 0.97 Å, lengthens by 0.03 Å, and its 2 bonds to Cd, of 2.10 to 2.16 Å, lengthen by between 0.19 and 0.30 Å. The O moves 0.22 Å relative to those neighbours.", "At a charge of 0 it or the atoms near it can rearrange, but the best such structure that was found misses being stable by 0.36 eV where it comes nearest: one H atom nearby moves 3.4 Å, into the empty site, and then has 1 O at 1.02 Å, and two O have formed a bond of 1.46 Å.", "At a charge of −1 the defect can capture an electron from the conduction-band bottom, which frees 1.99 eV. The atoms then move, by 4.3 amu^½ Å in mass-weighted distance, and give 1.37 eV to phonons, so the emission peaks at 0.62 eV. Of that relaxation, 0.39 eV is the correction for the cell's size, mostly for the ions' polarisation beyond it. The motion and its forces are only those within the cell. By the forces that set off that motion, the phonons' mean energy is 94 meV, and so the Huang–Rhys factor is 15. That makes the band 0.84 eV wide at half its height in the cold, and 0.87 eV at 300 K. The two states' parabolas cross 0.07 eV up, which is the classical barrier to capture without light. Any error in HSE06's gap passes into these energies. Stiff modes rule the phonons' mean energy, and far softer ones the atoms' motion, so that Huang–Rhys factor can't be trusted. By these energies so much of what the capture frees goes to phonons that it would hardly give light, so its peak and width are only for information. In our tests in GaN, this method's emission peaks were 0.15 to 0.9 eV too low.", "At a charge of +2 at least one starting structure didn't settle, or rearranged the whole cell, and is left out. At a charge of 0 or above, the vacancy's holes can bond the anions around it in many ways. So further starting structures brought those anions together, or moved one towards the empty site. The most promising new structures, if any, were also relaxed in r²SCAN, and count where it finds them clearly lower. A still lower one isn't ruled out.", "The closed shell at a charge of 0 came out unstable beside a stable open one, from whose structure it wasn't started. So a lower form or spin of it may have been missed, and its energy and levels aren't settled. By this method a hole also traps itself in the perfect crystal, by 0.66 eV, so no more than the rest of its depth binds it to the defect.", "These numbers aren't settled, and are only for information. The charges that came out stable are +1, −1 and −2. With the Fermi level at the valence-band top, the formation energy came out at 4.22 eV at a charge of 0. Counted from the valence-band top, the runs put the level (+1/−1) at 1.47 eV.", "H₂ and O₂ are taken as no richer than at 1000 K and 1 bar, and all else is at 0 K. With the Fermi level less than 0.62 eV below the conduction-band bottom its energy is below zero, so it would form until it had pushed the Fermi level back.", "Only the nearest neighbours are listed, so longer bonds may be left out. HSE06 often makes so wide a gap too narrow, by a few tenths of an eV or, in the widest, by over 2 eV, so levels may lie further from one edge or both than is given, and one just inside the true gap may be missed. The edges' error also passes into the formation energies of charged states, and of those with a shallow or localised carrier."]}, "run_times": {"this_property": ["Our DFT code, r²SCAN single point (22 atoms, 36 k-points): 15 s on 4 vCPUs (Intel Xeon).", "Our DFT code, HSE06 single point with band energies (22 atoms, 3×3×3 k-mesh, bands at 1 k-point): 52 s on 16 vCPUs (AMD EPYC).", "Our DFT code, r²SCAN single point with band energies (22 atoms, 75 k-points, bands at 4 k-points): 21 s on 4 vCPUs (Intel Xeon).", "Our DFT code, r²SCAN DFPT Γ-point phonons, permittivity and Born charges with their ground state (22 atoms, 36 k-points, further k-points of its own for the field's response): 46 s on 16 vCPUs (AMD EPYC).", "pydefect, finite-size charge corrections, 37 runs: 2 to 5 s each on 4 vCPUs, summing to 1.7 min.", "Its runs, timed or not, include those on the perfect crystal, and any on an element, but not those behind its hull of competing phases."]}}